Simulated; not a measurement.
{"formula": "K3BiPu2Se6", "space_group": "C2/m", "property": "band gap", "method": {"name": "HSE06, without phonons or spin–orbit coupling", "program": "dft", "known_error": "We have no test on such magnets, and in our tests on four magnetic dioxides of actinides HSE06 missed the measured gap by 0.3 eV on average."}, "notes": ["Whether the gap is direct is judged in the zone of the magnetic cell, which is 4 times as large as the crystal's primitive cell and folds its bands.", "Spin–orbit coupling, which is left out, may narrow this gap.", "In our tests on 266 insulators with bismuth, it took 0.45 eV off the gap in the median, and up to 1.7.", "HSE06 with spin–orbit coupling isn't set up here for magnets.", "The remaining notes are on the crystal's structure and ground state.", "A partly filled 5f shell has several states in r²SCAN, and a calculation can end in one that is up to 0.1 eV per atom above the lowest, with another gap and another ranking of the magnetic orders.", "r²SCAN puts the filled 5f levels of plutonium too high and the empty ones too low, so the real gap may be much wider than r²SCAN's.", "r²SCAN+rVV10 can choose the wrong magnetic order, or give one to a crystal that really has none."], "caution": "The crystal's structure or ground state is in some doubt; see the notes after the results.", "values": {"band_gap_eV": 2.68, "gap_type": "direct", "least_direct_gap_eV": 2.68, "band_gap_with_spin_orbit_eV": null}, "structure": {"cell": {"a": 7.437, "b": 12.872, "c": 7.928, "beta": 108.23}, "sites": [["K", "2a", 0, 0, 0], ["K", "4g", 0, 0.335, 0], ["Bi", "2d", 0, 0.5, 0.5], ["Pu", "4h", 0, 0.1669, 0.5], ["Se", "4i", 0.2354, 0, 0.7117], ["Se", "8j", 0.2383, 0.3323, 0.7123]], "relaxed_in": "r²SCAN+rVV10", "starting_structure": "a calculated one from the Alexandria database"}, "ground_state": {"method": "r²SCAN+rVV10", "program": "dft", "energy_above_hull_meV_per_atom": 0, "band_gap_eV": 0.89, "magnetic_order": "antiferromagnetic"}, "notes_on_the_results": {"notes": ["The remaining notes are on the crystal's structure and ground state.", "The ground state's moments on plutonium are the spins alone, without the orbital moments that spin–orbit coupling brings. The real moments on plutonium, and their order, may be quite different, or they may vanish.", "In its magnetic order, a distortion shifts atoms by up to 0.02 Å, which is averaged out in the structure that is given."]}, "run_times": {"this_property": ["HSE06 single point with band energies, 2 runs (48 atoms, 4 k-points, bands at 2 k-points, spin-polarised): 5.5 to 7.8 h each on 32 vCPUs (Intel Xeon).", "PBEsol+U single point, 2 runs (48 atoms, 4 k-points, spin-polarised): 62 s to 3.1 min each on 16 vCPUs (Intel Xeon).", "PBEsol+U search for the lowest filling of the orbitals (48 atoms, 4 k-points, spin-polarised, light settings): 12 min on 16 vCPUs (Intel Xeon).", "Together these used 430 vCPU-hours."]}}